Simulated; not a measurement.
{"formula": "C8H18N2O12Se2V2", "space_group": "P-1", "property": "Bader charges", "method": {"name": "r²SCAN+U+rVV10 (U = 1 eV on V), with Bader's analysis of the density", "program": "our DFT code", "known_error": "In our tests on over 100 crystals, our DFT code's and VASP's mean charges of an element differed by 0.01 e in the median, and by about 0.3 e at most, in perchlorates, where our DFT code's match a calculation with all the electrons."}, "notes": ["Sites are numbered by element in the order of the structure's list, and are given only where an element's atoms differ by 0.05 e or more.", "A Bader charge is not an oxidation state: in a salt it's usually smaller, and in an alloy it also counts how the atoms share the space.", "Our own script averages the atoms' charges, and gives any maximum of the density on a bond between two like atoms of a non-metal or metalloid to those atoms.", "The remaining notes are on the crystal's structure and ground state.", "r²SCAN+U+rVV10 can choose the wrong magnetic order, or give one to a crystal that really has none.", "A U can give moments to a compound with one d electron that really has none, as it does the metal SrVO₃, and VO₂, whose ions really pair."], "structure": {"cell": {"a": 6.26, "b": 8.303, "c": 9.215, "alpha": 91.53, "beta": 105.66, "gamma": 107.88}, "sites": [["N", "2i", 0.0326, 0.0472, 0.2085], ["H", "2i", 0.0355, 0.8412, 0.0723], ["H", "2i", 0.0328, 0.1726, 0.1947], ["H", "2i", 0.18, 0.1783, 0.7375], ["H", "2i", 0.2264, 0.9854, 0.6808], ["H", "2i", 0.2622, 0.0388, 0.0827], ["H", "2i", 0.1932, 0.1217, 0.4414], ["H", "2i", 0.2373, 0.9365, 0.3684], ["H", "2i", 0.3356, 0.074, 0.8744], ["H", "2i", 0.3918, 0.1458, 0.331], ["V", "2i", 0.2496, 0.604, 0.8093], ["C", "2i", 0.0537, 0.5926, 0.4863], ["C", "2i", 0.0763, 0.9789, 0.0715], ["C", "2i", 0.1953, 0.0562, 0.7696], ["C", "2i", 0.2296, 0.0635, 0.3474], ["O", "2i", -0.0039, 0.6279, 0.3539], ["O", "2i", 0.0671, 0.3777, 0.1979], ["O", "2i", 0.1925, 0.6943, 0.6011], ["O", "2i", 0.227, 0.4454, 0.9648], ["O", "2i", 0.3979, 0.785, 0.9093], ["O", "2i", 0.4883, 0.5283, 0.7533], ["Se", "2i", 0.2823, 0.5289, 0.1482]], "relaxed_in": "r²SCAN+U+rVV10 (U = 1 eV on V)", "starting_structure": "a measured one from the Crystallography Open Database"}, "values": {"mean_charges_e": {"N": -1.09, "H": 0.14, "V": 2.15, "C": 0.61, "O": -1.14, "Se": 2.09}, "charges_of_unlike_sites_e": {"H1": 0.1, "H2": 0.52, "H3": 0.09, "H4": 0.07, "H5": 0.11, "H6": 0.06, "H7": 0.08, "H8": 0.11, "H9": 0.1, "C1": 1.74, "C2": 0.25, "C3": 0.22, "C4": 0.24, "O1": -1.26, "O2": -1.16, "O3": -1.25, "O4": -1.14, "O5": -0.89, "O6": -1.14}, "mean_basin_volumes_Å3": {"N": 8.7, "H": 5.4, "V": 7.3, "C": 8.1, "O": 15.4, "Se": 17.0}}, "ground_state": {"method": "r²SCAN+U+rVV10", "program": "our DFT code", "energy_above_hull_meV_per_atom": 220, "magnetic_order": "antiferromagnetic"}, "notes_on_the_results": {"notes": ["The basins leave out 5% of the cell, where the density is under 0.001 electrons per bohr³."]}, "run_times": {"this_property": ["Our DFT code, r²SCAN+U+rVV10 single point with Bader charges (44 atoms, 96 k-points, spin-polarised): 2.8 min on 16 vCPUs (AMD EPYC)."]}}